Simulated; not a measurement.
{"formula": "BaGe2F6", "space_group": "C2/c", "property": "surface energy and band edges", "of": {"face": "(1 1 0)", "termination": "half a plane of F, with GeF at 0.42 Å beneath it as cut"}, "method": {"name": "r²SCAN on a slab, with HSE06 for the band edges that are marked so", "program": "dft", "known_error": "In our tests on ten faces, ionisation energies were on average 0.4 eV off in HSE06 and 0.8 in r²SCAN, and up to 1.1 and 1.7 too low (MgO), and seven faces' affinities 0.3 and 0.4 eV off on average, and up to 0.9 and 1.2; the surface energy is untested."}, "notes": ["The cut leaves half of one plane on each side, and a face that ends in a whole plane can have very different values.", "The cut breaks 7.6 Ba–F (2.66 to 2.83 Å) bonds per nm², for the two new faces together.", "The slab is bare and stoichiometric. A learned potential (PET-OMat) chose its cut and starting positions, from which r²SCAN relaxed it, with its middle held. A reconstruction may have been missed.", "The remaining notes are on the crystal's structure and ground state.", "The gap of a halide in r²SCAN is typically 25 to 35% too narrow, by our tests."], "caution": "Some of these results are doubtful; see the notes after them.", "structure": {"cell": {"a": 11.579, "b": 8.097, "c": 8.505, "beta": 126.75}, "sites": [["Ba", "4e", 0, 0.1492, 0.25], ["Ge", "8f", 0.1665, 0.3982, 0.7481], ["F", "8f", 0.1075, 0.3884, 0.1582], ["F", "8f", 0.141, 0.031, 0.0837], ["F", "8f", 0.1976, 0.3661, 0.5592]], "relaxed_in": "r²SCAN", "starting_structure": "a calculated one from the Alexandria database", "slab": {"atoms": 54, "thickness_A": 18.3, "surface_cell": {"a": 7.06, "b": 7.96, "gamma": 68.7}}}, "values": {"surface_energy_J_per_m2": 0.25, "ionisation_energy_eV": 6.63, "electron_affinity_eV": 1.63, "ionisation_energy_hse06_eV": 7.02, "electron_affinity_hse06_eV": 1.27, "gap_at_face_eV": 5.0, "tensile_surface_stress_averaged_over_directions_N_per_m": 0.6, "outer_atoms_move_out_from_slab_middle_A": {"F": -0.78}}, "ground_state": {"method": "r²SCAN", "program": "dft", "energy_above_hull_meV_per_atom": 60, "magnetic_order": "none"}, "notes_on_the_results": {"notes": ["Relaxing moves F atoms by up to 2.0 Å, so the values are of a face that has rearranged, and may no longer end as it was cut.", "Another cut of this face gives 0.28 J/m²."]}, "run_times": {"this_property": ["The learned potential PET-OMat, first guess at the structure, which DFT may not use (18 atoms): 8 s on 4 vCPUs (AMD EPYC).", "The learned potential PET-OMat, screening and relaxations of candidate slabs, 4 runs: from 1.7 min (at most 128 atoms, 1 face) to 11 min (at most 128 atoms, 14 faces) on 16 vCPUs (AMD EPYC), summing to 22 min.", "r²SCAN relaxation in a fixed cell, 10 runs (9 k-points, cell with vacuum): from 13 s (36 atoms, 7 steps) to 85 s (36 atoms, 10 steps) on 16 vCPUs, summing to 7.5 min.", "r²SCAN single point, 10 runs (9 k-points, cell with vacuum): from 9 s (36 atoms) to 35 s (54 atoms) on 16 vCPUs, summing to 3.9 min.", "r²SCAN single point, 8 runs: from 16 s (18 atoms, 36 k-points) to 42 s (36 atoms, 4 k-points, cell with vacuum) on 4 vCPUs (Intel Xeon), summing to 3.8 min.", "r²SCAN single point with band energies, 5 runs (54 atoms, 9 k-points, bands at 20 k-points, cell with vacuum): 25 s to 2.1 min each on 16 vCPUs, summing to 6.4 min.", "r²SCAN single point with band energies, 2 runs (18 atoms, bands at 1 k-point): 13 s (16 k-points) and 13 s (3×3×3 k-mesh) on 4 vCPUs (Intel Xeon).", "HSE06 single point with band energies (18 atoms, 16 k-points, bands at 2 k-points): 19 s on 16 vCPUs (Intel Xeon).", "HSE06 single point, 5 runs (36 atoms, 4 k-points, cell with vacuum): 23 to 61 s each on 16 vCPUs, summing to 3.8 min.", "Together these used 12 vCPU-hours.", "These runs were for 5 cuts of its faces together."]}}